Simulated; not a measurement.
{"formula": "La4RuAu3", "space_group": "Pm", "property": "surface energy and work function", "of": {"face": "(0 1 0)", "terminations": ["La2Au2, with La2RuAu at 2.39 Å beneath it as cut", "La2RuAu, with La2Au2 at 2.39 Å beneath it as cut"]}, "method": {"name": "r²SCAN on a slab", "program": "dft", "known_error": "In our r²SCAN tests, work functions were 0.2 eV too low on average and up to 0.7 (37 faces of 16 crystals), and five elements' mean surface energies within 21% of measurement; compounds' are untested."}, "notes": ["The surface stress is rough: in our test on one face of a metal, it went from 0.8 to 1.9 N/m with the mesh and the thickness.", "The cut breaks 13.4 La–Au (3.13 to 3.31 Å), 11.1 La–La (3.80 to 4.00 Å), 4.5 La–Ru (3.06 to 3.15 Å), 2.2 Au–Au (3.06 Å) and 2.2 Ru–Au (3.22 Å) bonds per nm², for the two new faces together.", "The slab's two sides differ, so its energy and stress are their means, and any pair of numbers is in the order of the terminations.", "The slab is bare and stoichiometric. A learned potential (PET-OMat) chose its cut and starting positions, from which r²SCAN relaxed it, with its middle held. A reconstruction may have been missed, and no other thickness was tried.", "The values leave out spin–orbit coupling."], "values": {"mean_surface_energy_J_per_m2": 0.91, "work_function_eV": [3.1, 2.8], "mean_tensile_surface_stress_averaged_over_directions_N_per_m": 0.8, "outer_atoms_move_out_from_slab_middle_A": [{"La": {"least": -0.28, "greatest": 0.0}, "Au": -0.1}, {"La": 0.04, "Ru": -0.23, "Au": -0.12}]}, "structure": {"cell": {"a": 5.834, "b": 4.782, "c": 7.696, "beta": 92.89}, "sites": [["La", "1a", 0, 0, 0], ["La", "1a", 0.2498, 0, 0.5225], ["La", "1b", 0.5003, 0.5, 0.8651], ["La", "1b", 0.7194, 0.5, 0.3887], ["Ru", "1a", 0.6366, 0, 0.6453], ["Au", "1a", 0.5164, 0, 0.1508], ["Au", "1b", -0.0076, 0.5, 0.7376], ["Au", "1b", 0.2104, 0.5, 0.2261]], "relaxed_in": "r²SCAN", "starting_structure": "a guess, made by putting other elements into another crystal's structure, and relaxing or resizing it with learned potentials", "slab": {"atoms": 24, "thickness_A": 14.3, "surface_cell": {"a": 5.83, "b": 7.7, "gamma": 92.9}}}, "ground_state": {"method": "r²SCAN", "program": "dft", "energy_above_hull_meV_per_atom": 0, "magnetic_order": "none"}, "run_times": {"this_property": ["The learned potential PET-OMat, first guess at the structure, which DFT may not use (8 atoms): 13 s on 4 vCPUs (AMD EPYC).", "The learned potential PET-OMat, screening and relaxations of candidate slabs, 4 runs (at most 112 atoms): from 30 s (1 face) to 3.0 min (15 faces) on 16 vCPUs (Intel Xeon), summing to 5.2 min.", "r²SCAN relaxation in a fixed cell, 5 runs (cell with vacuum): from 58 s (16 atoms, 56 k-points, 5 steps) to 4.6 min (24 atoms, 35 k-points, 7 steps) on 16 vCPUs (Intel Xeon), summing to 14 min.", "r²SCAN single point, 9 runs: from 27 s (8 atoms, 1,120 k-points) to 5.5 min (24 atoms, 80 k-points, cell with vacuum) on 16 vCPUs, summing to 17 min.", "Together these used 9.9 vCPU-hours.", "These runs were for 5 cuts of its faces together."]}}